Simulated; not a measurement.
{"formula": "Cu2HgSiTe4", "space_group": "I-42m", "property": "point defect", "of": {"defect": "Mg on Cu's site"}, "method": {"name": "HSE06 supercell at one k-point, with the atoms relaxed from where r²SCAN+rVV10 left them after a search in PBEsol, and corrected for its size, with r²SCAN+rVV10's changes of energy in a larger supercell of 128 atoms", "program": "VASP 6.6.1, with our DFT code for the band gap and the permittivities, and pydefect 0.10.1 for the correction", "known_error": "Twenty donors' levels were 0.13 eV from measured ones on average, but the eight deeper than 0.1 eV were 0.3 off and the worst 1.2; those tests had no larger supercell and no relaxation in the hybrid."}, "notes": ["Charges from +1 to −1 were calculated, in a supercell of 48 atoms whose images lie 11.3 Å apart. There, at one mean-value k-point, away from Γ, VASP relaxed seven defect structures with PBEsol, and then, with r²SCAN+rVV10, the best at each charge that the defect held. A relaxation stops, often at its first step in the second functional, once it is predicted to gain under 4 meV more in the first or 8 meV in the second, and that gain is counted. One that runs out of steps may have up to 50 meV left. The size correction (after Kumagai and Oba) uses a static permittivity of 13.5 to 16.0 by axis, from our DFT code's perturbation theory with r²SCAN. That functional gives this crystal a direct gap of only 0.36 eV, so the permittivity is a rough one, from a coarse k-mesh that avoids the points of high symmetry.", "Only the nearest neighbours are listed, so longer bonds may be left out.", "A shallow level's depth isn't the hybrid's own, since the model takes its mass and permittivity from the study in r²SCAN.", "The remaining notes are on the crystal's structure and ground state.", "The ground state's two gaps alone don't show whether spin–orbit coupling has inverted the bands.", "r²SCAN+rVV10 puts Cu's and Ag's filled d levels too high, so such a compound's gap is typically 0.6 to 1.1 eV too narrow, and can close.", "With spin–orbit coupling a gap in r²SCAN+rVV10 is usually too narrow, unless the bands are inverted, so it needn't be nearer the real one than the gap without."], "caution": "Some of these results are doubtful; see the notes after them.", "structure": {"cell": {"a": 6.116, "c": 11.78}, "sites": [["Cu", "4d", 0, 0.5, 0.25], ["Hg", "2a", 0, 0, 0], ["Si", "2b", 0, 0, 0.5], ["Te", "8i", 0.2295, 0.2295, 0.3646]], "relaxed_in": "r²SCAN+rVV10", "starting_structure": "a calculated one from the Materials Project"}, "values": {"host_band_gap_eV": 0.84, "stable_charges": [1, 0], "transition_levels": [{"charges": "+1/0", "above_valence_band_eV": 0.84, "below_conduction_band_eV": 0.0, "kind": "shallow donor"}]}, "ground_state": {"method": "r²SCAN+rVV10", "program": "our DFT code", "energy_above_hull_meV_per_atom": 0, "magnetic_order": "none"}, "notes_on_the_results": {"notes": ["VASP then relaxed the perfect cell and two of the defect's structures in HSE06, on the same lattice but without dispersion forces. The perfect cell's atoms moved by up to 0.04 Å, which gained 0.10 eV, and the defect's structures were given the same moves beforehand. The valence-band top is the perfect cell's highest level, moved by r²SCAN's step from its k-point to the true top. The gap of 0.84 eV is HSE06's by our DFT code on r²SCAN's structure, less the 0.01 eV by which relaxing narrowed it at the cell's k-point. These values leave out spin–orbit coupling, which narrows the ground state's gap by 0.16 eV.", "With r²SCAN+rVV10, VASP also relaxed the states that are stable or nearly so in a larger supercell, of 128 atoms whose images lie 17.0 Å apart, and corrected them likewise. That changed their energies by +0.01 eV at +1. HSE06 wasn't run in that cell, and its energies at those charges are given the same changes.", "As the Fermi level rises through the gap, the defect's charge goes from +1 to 0. (+1/0) is shallow: no deeper state of its electron was found, and a hydrogen-like model with a calculated band mass of 0.16 free-electron masses binds it by under 0.01 eV. No negative state was found to be stable in the gap.", "Counting from the valence-band top, the study from r²SCAN+rVV10's energies, in HSE06's gap of 0.85 eV on r²SCAN's structure, has (+1/0) shallow, under 0.01 eV from the conduction-band bottom by a hydrogen-like model.", "At a charge of +1, it has 4 Te at 2.74 Å, where Cu had 4 Te at 2.57 Å.", "In HSE06 some of the charge is in a band at a charge of 0, so that state is left out.", "The defect's own relaxation in HSE06 gained 0.01 eV at +1.", "At a charge of −1 the extra electrons spread widely from each of the search's usual starting structures that settled in PBEsol, whose conduction band lies too low. So two distorted starting structures were relaxed again at a k-point where that band lies 0.42 eV higher. None gave a settled structure with those electrons localised in the gap. A DX centre isn't ruled out.", "These further numbers aren't settled. A state at a charge of 0 isn't counted, since some of the charge is in a band. If it is counted, then by HSE06's own states, at +1 and 0, (+1/0) lies 0.37 eV inside the conduction band. The energy of so spread an electron depends on the cell. At its one k-point, the perfect crystal's lowest empty level lies 0.60 eV above the conduction-band bottom, and the electron gains up to 0.10 eV by exchange with itself."]}, "run_times": {"this_property": ["Our DFT code, r²SCAN single point, 2 runs (8 atoms): 7 s (75 k-points) and 16 s (200 k-points) on 4 vCPUs (AMD EPYC).", "Our DFT code, r²SCAN single point with band energies, 4 runs (8 atoms, 5×5×5 k-mesh): from 11 s (bands at 3 k-points) to 19 s (bands at 70 k-points) on 4 vCPUs (AMD EPYC), summing to 55 s.", "Our DFT code, HSE06 single point with band energies (8 atoms, 75 k-points, bands at 2 k-points): 59 s on 16 vCPUs (AMD EPYC).", "Our DFT code, HSE06 single point (8 atoms, 75 k-points): 40 s on 16 vCPUs (AMD EPYC).", "Our DFT code, r²SCAN DFPT permittivity and Born charges with their ground state (8 atoms, 75 k-points): 3.9 min on 16 vCPUs (AMD EPYC).", "Our DFT code, r²SCAN DFPT Γ-point phonons with their ground state (8 atoms, 75 k-points): 12 min on 16 vCPUs (AMD EPYC).", "pydefect, finite-size charge corrections, 9 runs: 2 to 4 s each on 4 vCPUs (AMD EPYC), summing to 28 s.", "Its runs, timed or not, include those on the perfect crystal, and the semilocal search for the defect's structures."]}}